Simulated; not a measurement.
{"formula": "Gd3InS6", "space_group": "Pnnm", "property": "altermagnetism and spin splitting", "method": {"name": "r²SCAN", "program": "dft", "known_error": "Its classing of a given order agreed with a second analysis for all 137 antiferromagnets in our tests, so it is as sure as the calculated order and structure."}, "notes": ["The remaining notes are on the crystal's structure and ground state.", "The gap in r²SCAN is typically 20 to 30% too narrow, by our tests.", "r²SCAN can choose the wrong magnetic order, or give one to a crystal that really has none."], "caution": "Some of these results are doubtful; see the notes after them.", "values": {"is_altermagnet": false, "largest_spin_moment_within_a_sphere_μB": 6.99, "best_other_order_less_best_altermagnet_meV_per_magnetic_atom": -0.5}, "structure": {"cell": {"a": 13.612, "b": 16.55, "c": 3.884}, "sites": [["Gd", "4g", 0.2481, 0.1068, 0], ["Gd", "4g", 0.311, 0.8541, 0], ["Gd", "4g", 0.4602, 0.2764, 0], ["In", "2a", 0, 0, 0], ["In", "2c", 0, 0.5, 0], ["S", "4g", 0.1116, 0.2535, 0], ["S", "4g", 0.1122, 0.8837, 0], ["S", "4g", 0.1823, 0.713, 0], ["S", "4g", 0.1908, 0.4798, 0], ["S", "4g", 0.4048, 0.585, 0], ["S", "4g", 0.4799, 0.1042, 0]], "relaxed_in": "r²SCAN", "starting_structure": "a calculated one from the Materials Project"}, "ground_state": {"method": "r²SCAN", "program": "dft", "energy_above_hull_meV_per_atom": 0, "magnetic_order": "antiferromagnetic"}, "notes_on_the_results": {"notes": ["In the calculated order, spins are opposed in all of the Gd2–Gd3 pairs at 3.79 Å and in none of the Gd1–Gd1 pairs at 3.88 Å. An element's sites are numbered as they come in the structure. The real crystal's pattern can be another.", "It isn't an altermagnet, since an inversion takes one spin's atoms to the other's, which makes the two spins' bands the same at every k-point. Of the orders that were searched, the best altermagnet lies within 0.5 meV per Gd of it, which is too close to rank. That compares the best order of each sort on the structure and k-points of the search's rougher runs, and so leaves out what each gains by relaxing."]}}